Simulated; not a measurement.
{"material": "I4/mmm Pt₂Si(101) on Fd-3m YRh₂(111)", "family": "joints between two conductors", "design": {"substrate": "YRh2", "film": "Pt2Si", "fit": 1}, "method": "One abrupt interface between two stoichiometric slabs in vacuum, at 0 K, with the film strained to the substrate. Indices are on the axes of each space group's standard setting. Each crystal was relaxed beforehand in r²SCAN+rVV10 in VASP. The learned potential PET-MAD ranked its faces and endings, and with D3 chose the arrangement, and but for magnetic metals and some other magnets set the film's thinning and inner displacements and each slab's far face, which DFT holds as they are. r²SCAN+rVV10 in our DFT code (PAW, 480 eV, dipole correction) relaxed up to 6 Å on each side of the interface, and the same atoms of each slab alone, for up to three pairs of endings. The values are those of the pair with the highest work of separation less the cost of its two cuts, which is the potential's less what the bare slabs gain in DFT.", "check_against_measurements": {"summary": "The works were compared with published values for 30 pairs. The 6 pairs of solid elements, whose values rest on estimated surface energies, were 0.27 J/m² off (root mean square), but the 24 of a metal on a carbide, nitride or boride, mostly measured as liquid drops and then raised by 28% (the median by which the solid metals' calculated surface energies exceed their liquids' measured surface tensions), were 1.3 J/m² too high on average, and their differences hardly beat predicting none (1.15 against 1.26 J/m²). The work functions of 41 faces, nearly all of elements, were 0.31 eV off, and 0.11 eV too low on average. Works between other compounds, and the distance, are unchecked. About a fifth of the library was added after this comparison: most of its magnets, ordered alloys and semimetals, every crystal of over 24 atoms, and those with Pr, Nd or a noble gas.", "properties": {"work of separation": {"bar": "missed, with an error in a change of 1.18 J/m², against a bar of 0.45 and 1.44 for predicting no change", "least_change_taken_as_resolved": "1.45 J/m²"}, "contact potential": {"bar": "missed, with an error in a change of 0.41 eV, against a bar of 0.30 and 0.82 for predicting no change", "least_change_taken_as_resolved": "0.45 eV"}}}, "warnings": ["Nothing tests how far the two crystals would react in time, or whether this interface could be grown. Other faces, endings or oxygen contents can give very different values."], "substrate": {"formula": "YRh2", "space_group": "Fd-3m", "lattice_lengths_A": [7.482, 7.482, 7.482], "face": "(111)", "cells_in_the_ending": 1, "outer_planes_before_relaxing": "Y, Rh at 0.5 Å, Y at 1.1 Å, Rh₃ at 2.7 Å", "on_the_relaxed_bare_face": "each element's outermost atom lies at a depth of 0.0 Å for Y and 0.5 Å for Rh", "bare_work_function_eV": 3.65}, "film": {"formula": "Pt2Si", "space_group": "I4/mmm", "lattice_lengths_A": [3.938, 3.938, 5.954], "face": "(101)", "cells_in_the_ending": 1, "outer_planes_before_relaxing": "Pt, Si at 0.8 Å, Pt at 1.6 Å", "on_the_relaxed_bare_face": "each element's outermost atom lies at a depth of 0.0 Å for Pt and 0.5 Å for Si", "note": "The lattice lengths are the unstrained crystal's, and the bare levels the strained film's.", "bare_work_function_eV": 4.94}, "fit": "7 cells of Pt₂Si(101) on 4 of YRh₂(111), with [12-1] along [10-1], in 97.0 Å² and 156 atoms; the film is strained by +1.6% and −3.0% in the plane and +0.8% along its normal", "values": {"work_of_separation_J_per_m2": 3.38, "shortest_distance_across_A": 2.57, "contact_potential_eV": 1.29}, "standard_errors": {}, "definitions": {"work_of_separation_J_per_m2": "The energy to part the interface into two relaxed slabs, with the film still strained.", "shortest_distance_across_A": "The shortest distance between an atom of the substrate and one of the film.", "contact_potential_eV": "The film's work function less the substrate's, on the bare faces that join."}, "search": ["the learned potential PET-MAD, with D3's dispersion, relaxed 48 placings of 3 pairs of endings, and has a work of separation of 3.56 J/m² for this one", "YRh₂ ends, before relaxing and in one cell of its face, in Y, Rh at 0.5 Å, Y at 1.1 Å, Rh₃ at 2.7 Å", "Pt₂Si ends, before relaxing and in one cell of its face, in Pt, Si at 0.8 Å, Pt at 1.6 Å"], "other_endings": ["in the same DFT with YRh₂ ending in Rh, Y at 0.5 Å, Rh₃ at 2.2 Å, which ranks 0.27 J/m² behind: contact potential +1.56 eV and work of separation 3.03 J/m², with a bare work function of 3.38 eV for YRh₂ and Si–Rh nearest across (its joined cell's furthest atom, of Rh, moved 0.70 Å)", "in the same DFT with YRh₂ ending in Y, Rh₃ at 1.6 Å, which ranks 0.60 J/m² behind: contact potential +2.51 eV and work of separation 2.71 J/m², with a bare work function of 2.43 eV for YRh₂ and Si–Rh nearest across (its joined cell's furthest atom, of Si, moved 1.83 Å; less sure, for a rearranged joined cell and the start of a reaction or of mixing)"], "bonding": "shortest distance across 2.57 Å (Si–Rh, the film's atom first); contacts within 1.17 times their covalent radii and 0.7 Å of both atoms' shortest: Si–Rh 3.1 per nm² at 2.57–2.58 Å, Pt–Rh 6.2 per nm² at 2.66–3.06 Å, Pt–Y 19.6 per nm² at 2.70–3.29 Å, Si–Y 10.3 per nm² at 2.88–3.52 Å", "structure": {"cell_A": [[10.581, 0.0, 0.0], [-5.29, 9.163, 0.0], [0.0, 0.0, 38.4]], "symbols": "Rh Rh Rh Y Rh Y Rh Rh Rh Y Rh Y Rh Rh Rh Y Rh Y Rh Rh Rh Y Rh Y Rh Rh Rh Y Rh Y Rh Rh Rh Y Rh Y Rh Rh Rh Y Rh Y Rh Rh Rh Y Rh Y Rh Rh Rh Y Rh Y Rh Rh Rh Y Rh Y Rh Rh Rh Y Rh Y Rh Rh Rh Y Rh Y Pt Si Pt Pt Si Pt Pt Si Pt Pt Si Pt Pt Si Pt Pt Si Pt Pt Si Pt Pt Si Pt Pt Si Pt Pt Si Pt Pt Si Pt Pt Si Pt Pt Si Pt Pt Si Pt Pt Si Pt Pt Si Pt Pt Si Pt Pt Si Pt Pt Si Pt Pt Si Pt Pt Si Pt Pt Si Pt Pt Si Pt Pt Si Pt Pt Si Pt Pt Si Pt Pt Si Pt Pt Si Pt", "substrate_atoms": 72, "positions_from_the_learned_potential_A": [[3.98, 0.75, 7.19], [1.31, 0.76, 7.19], [2.64, 3.06, 7.19], [-0.0, 3.05, 8.36], [2.65, 1.52, 9.27], [5.29, 9.16, 9.71], [1.31, 2.3, 11.36], [-1.3, 2.3, 11.36], [-2.64, 9.14, 11.36], [0.0, 0.0, 12.99], [0.0, 3.05, 13.62], [2.63, 1.51, 14.09], [-1.42, 3.71, 15.76], [1.28, 3.95, 15.76], [0.14, 1.5, 15.76], [2.65, 1.24, 17.41], [7.52, 4.38, 17.99], [-0.0, 3.06, 18.08], [1.33, 5.33, 7.19], [-1.33, 5.34, 7.19], [-0.0, 7.65, 7.19], [-2.65, 7.63, 8.36], [0.0, 6.11, 9.27], [7.93, 4.58, 9.71], [-1.34, 6.88, 11.36], [-3.95, 6.88, 11.36], [0.0, 4.56, 11.36], [-2.65, 4.58, 12.99], [-2.53, 7.61, 13.56], [0.02, 6.1, 14.09], [-3.89, 8.36, 15.58], [-1.23, 8.28, 15.84], [-2.6, 5.98, 15.61], [0.25, 6.27, 17.42], [-4.9, 8.89, 17.99], [-2.69, 7.1, 18.15], [9.27, 0.75, 7.19], [6.6, 0.76, 7.19], [7.93, 3.06, 7.19], [5.29, 3.05, 8.36], [7.94, 1.52, 9.27], [-0.0, 9.16, 9.71], [6.6, 2.3, 11.36], [3.99, 2.3, 11.36], [2.65, 9.14, 11.36], [5.29, 0.0, 12.99], [5.21, 2.98, 13.56], [7.93, 1.55, 14.09], [3.83, 3.84, 15.61], [6.54, 3.76, 15.59], [5.15, 1.51, 15.84], [7.69, 1.66, 17.41], [2.68, 5.04, 17.98], [4.85, 3.36, 18.15], [6.62, 5.33, 7.19], [3.96, 5.34, 7.19], [5.29, 7.65, 7.19], [2.64, 7.63, 8.36], [5.29, 6.11, 9.27], [2.64, 4.58, 9.71], [3.95, 6.88, 11.36], [1.34, 6.88, 11.36], [5.29, 4.56, 11.36], [2.65, 4.58, 12.99], [2.62, 7.75, 13.56], [5.29, 6.11, 13.8], [1.38, 8.53, 15.84], [4.07, 8.5, 15.6], [2.64, 6.2, 15.58], [5.29, 6.11, 16.72], [5.29, 0.0, 18.12], [3.13, 7.87, 18.15], [-3.13, 6.69, 31.21], [-0.86, 7.12, 30.7], [-2.37, 8.87, 29.74], [-0.85, 7.11, 28.15], [-2.36, 8.85, 27.32], [-3.11, 6.66, 26.5], [-2.27, 8.75, 24.85], [-3.05, 6.57, 24.0], [-0.79, 6.98, 23.21], [-3.16, 6.57, 21.5], [6.91, 4.4, 20.41], [-2.24, 8.91, 20.1], [1.41, 1.45, 31.21], [3.68, 1.89, 30.7], [2.16, 3.63, 29.74], [3.68, 1.88, 28.15], [2.18, 3.61, 27.32], [1.42, 1.43, 26.5], [2.26, 3.51, 24.85], [1.51, 1.3, 24.05], [3.78, 1.8, 23.21], [1.46, 1.29, 21.66], [-4.6, 8.37, 20.41], [2.25, 3.32, 19.99], [0.65, 5.38, 31.21], [2.92, 5.81, 30.7], [1.41, 7.56, 29.74], [2.93, 5.8, 28.15], [1.42, 7.54, 27.32], [0.67, 5.35, 26.5], [1.51, 7.44, 24.85], [0.77, 5.28, 24.04], [3.05, 5.67, 23.19], [0.82, 5.2, 21.66], [0.01, 3.06, 20.92], [1.36, 7.36, 20.12], [5.19, 0.14, 31.21], [7.45, 0.58, 30.7], [5.94, 2.32, 29.74], [7.46, 0.57, 28.15], [5.96, 2.3, 27.32], [5.2, 0.12, 26.5], [6.04, 2.2, 24.85], [5.29, 0.02, 24.05], [7.59, 0.43, 23.21], [5.3, 0.01, 21.68], [-0.88, 7.03, 20.75], [6.19, 2.08, 20.11], [4.43, 4.07, 31.21], [6.7, 4.5, 30.7], [5.19, 6.25, 29.74], [6.7, 4.49, 28.15], [5.2, 6.23, 27.32], [4.45, 4.04, 26.5], [5.29, 6.13, 24.85], [4.54, 3.96, 24.0], [6.81, 4.41, 23.19], [4.63, 4.05, 21.5], [3.88, 1.85, 20.75], [5.3, 6.11, 19.6], [3.67, 7.99, 31.21], [-4.64, 8.43, 30.7], [9.72, 1.01, 29.74], [-4.63, 8.42, 28.15], [9.74, 0.99, 27.32], [3.69, 7.97, 26.5], [9.82, 0.89, 24.85], [3.78, 7.86, 24.0], [-4.56, 8.29, 23.19], [3.85, 7.72, 21.5], [3.01, 5.58, 20.4], [9.7, 0.98, 19.99], [8.21, 2.76, 31.21], [-0.1, 3.2, 30.7], [-1.62, 4.94, 29.74], [-0.1, 3.18, 28.15], [-1.6, 4.92, 27.32], [8.23, 2.74, 26.5], [-1.52, 4.82, 24.85], [8.28, 2.65, 24.05], [0.0, 3.07, 23.31], [8.33, 2.69, 21.66], [7.6, 0.31, 20.76], [-1.35, 4.87, 19.99]], "relaxed_positions_A": [[3.98, 0.75, 7.19], [1.31, 0.76, 7.19], [2.64, 3.06, 7.19], [-0.0, 3.05, 8.36], [2.65, 1.52, 9.27], [5.29, 9.16, 9.71], [1.31, 2.3, 11.36], [-1.3, 2.3, 11.36], [-2.64, 9.14, 11.36], [0.0, 0.0, 12.99], [0.01, 3.05, 13.57], [2.64, 1.51, 14.12], [-1.4, 3.72, 15.72], [1.28, 3.93, 15.72], [0.12, 1.5, 15.72], [2.66, 1.23, 17.52], [7.64, 4.42, 17.91], [-0.0, 3.06, 18.06], [1.33, 5.33, 7.19], [-1.33, 5.34, 7.19], [-0.0, 7.65, 7.19], [-2.65, 7.63, 8.36], [0.0, 6.11, 9.27], [7.93, 4.58, 9.71], [-1.34, 6.88, 11.36], [-3.95, 6.88, 11.36], [0.0, 4.56, 11.36], [-2.65, 4.58, 12.99], [-2.52, 7.62, 13.55], [0.02, 6.1, 14.12], [-3.88, 8.36, 15.61], [-1.25, 8.29, 15.85], [-2.6, 6.0, 15.61], [0.25, 6.28, 17.5], [-5.01, 8.99, 17.91], [-2.73, 7.13, 18.2], [9.27, 0.75, 7.19], [6.6, 0.76, 7.19], [7.93, 3.06, 7.19], [5.29, 3.05, 8.36], [7.94, 1.52, 9.27], [-0.0, 9.16, 9.71], [6.6, 2.3, 11.36], [3.99, 2.3, 11.36], [2.65, 9.14, 11.36], [5.29, 0.0, 12.99], [5.22, 2.96, 13.55], [7.93, 1.54, 14.12], [3.86, 3.85, 15.61], [6.54, 3.77, 15.59], [5.17, 1.53, 15.86], [7.65, 1.66, 17.51], [2.66, 4.92, 17.91], [4.9, 3.39, 18.2], [6.62, 5.33, 7.19], [3.96, 5.34, 7.19], [5.29, 7.65, 7.19], [2.64, 7.63, 8.36], [5.29, 6.11, 9.27], [2.64, 4.58, 9.71], [3.95, 6.88, 11.36], [1.34, 6.88, 11.36], [5.29, 4.56, 11.36], [2.65, 4.58, 12.99], [2.61, 7.74, 13.55], [5.3, 6.11, 13.79], [1.39, 8.51, 15.85], [4.05, 8.48, 15.6], [2.63, 6.2, 15.6], [5.29, 6.11, 16.74], [5.29, -0.02, 18.19], [3.14, 7.8, 18.19], [-3.12, 6.68, 31.25], [-0.85, 7.12, 30.74], [-2.37, 8.86, 29.77], [-0.85, 7.11, 28.18], [-2.35, 8.84, 27.35], [-3.1, 6.66, 26.54], [-2.27, 8.74, 24.89], [-3.04, 6.56, 24.02], [-0.79, 6.97, 23.23], [-3.15, 6.54, 21.53], [6.92, 4.41, 20.38], [-2.25, 8.87, 20.21], [1.41, 1.44, 31.25], [3.68, 1.88, 30.74], [2.17, 3.62, 29.77], [3.69, 1.87, 28.18], [2.18, 3.61, 27.35], [1.43, 1.42, 26.54], [2.27, 3.51, 24.89], [1.52, 1.3, 24.08], [3.78, 1.8, 23.23], [1.45, 1.29, 21.69], [-4.62, 8.37, 20.38], [2.23, 3.32, 20.0], [0.66, 5.37, 31.25], [2.93, 5.81, 30.74], [1.41, 7.55, 29.77], [2.93, 5.8, 28.18], [1.43, 7.53, 27.35], [0.68, 5.35, 26.54], [1.51, 7.43, 24.89], [0.78, 5.27, 24.08], [3.05, 5.68, 23.22], [0.82, 5.19, 21.68], [0.01, 3.06, 20.94], [1.4, 7.36, 20.2], [5.19, 0.13, 31.25], [7.46, 0.57, 30.74], [5.95, 2.32, 29.77], [7.47, 0.56, 28.18], [5.96, 2.3, 27.35], [5.21, 0.11, 26.54], [6.05, 2.2, 24.89], [5.29, 0.02, 24.08], [7.6, 0.42, 23.23], [5.3, 0.01, 21.72], [-0.86, 7.02, 20.76], [6.17, 2.12, 20.21], [4.44, 4.06, 31.25], [6.7, 4.5, 30.74], [5.19, 6.24, 29.77], [6.71, 4.49, 28.18], [5.21, 6.22, 27.35], [4.45, 4.04, 26.54], [5.29, 6.12, 24.89], [4.54, 3.96, 24.03], [6.8, 4.4, 23.22], [4.6, 4.05, 21.54], [3.86, 1.83, 20.75], [5.3, 6.11, 19.61], [3.68, 7.99, 31.25], [-4.63, 8.43, 30.74], [9.73, 1.01, 29.77], [-4.63, 8.41, 28.18], [9.74, 0.99, 27.35], [3.7, 7.97, 26.54], [9.83, 0.89, 24.89], [3.79, 7.85, 24.02], [-4.55, 8.28, 23.22], [3.87, 7.74, 21.53], [3.01, 5.57, 20.38], [9.7, 1.0, 20.0], [8.22, 2.75, 31.25], [-0.1, 3.19, 30.74], [-1.61, 4.93, 29.77], [-0.09, 3.18, 28.18], [-1.59, 4.91, 27.35], [8.23, 2.73, 26.54], [-1.51, 4.82, 24.89], [8.29, 2.64, 24.08], [0.0, 3.07, 23.34], [8.34, 2.7, 21.69], [7.59, 0.33, 20.75], [-1.33, 4.86, 20.0]], "largest_force_eV_per_A": 0.078}, "run_times": ["structure search with the learned potential PET-MAD and D3 (156 atoms): 291 s on 16 vCPUs (Intel Xeon).", "r²SCAN+rVV10 relaxation of a slab in our DFT code, 5 runs (72 to 156 atoms): 64 to 1,004 s each on 16 vCPUs (AMD EPYC, Intel Xeon).", "r²SCAN+rVV10 single point of a slab in our DFT code, 3 runs (156 atoms): 302 to 416 s each on 60 vCPUs (Intel Xeon).", "r²SCAN+rVV10 single point of a slab in our DFT code, 2 runs (72 to 84 atoms): 189 to 190 s each on 16 vCPUs (AMD EPYC, Intel Xeon).", "r²SCAN+rVV10 relaxation of a slab in our DFT code, 2 runs (72 atoms): 399 to 519 s each on 16 vCPUs (AMD EPYC, Intel Xeon).", "r²SCAN+rVV10 single point of a slab in our DFT code, 2 runs (72 atoms): 281 to 494 s each on 16 vCPUs (AMD EPYC, Intel Xeon)."]}